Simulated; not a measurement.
{"formula": "AgIn5S8", "space_group": "F-43m", "property": "self-trapping of a carrier as a small polaron", "of": {"carrier": "electron"}, "method": {"name": "r²SCAN supercell at one k-point, searched from several distortions in PBEsol, with the carrier's self-interaction avoided by taking its energy from an orbital of the distorted, neutral cell and its forces from a run with a twentieth of it", "program": "VASP 6.6.1, with our DFT code for the permittivities", "known_error": "In 34 cases in oxides and halides, of which only three were free holes, it agreed with measurement on whether a carrier traps itself."}, "notes": ["A starting distortion around a single atom was calculated for In, and for no other element.", "Only a few of the crystal's bonds and sites were distorted, so a trap elsewhere isn't ruled out.", "The remaining notes are on the crystal's structure and ground state.", "r²SCAN puts Cu's and Ag's filled d levels too high, so such a compound's gap is typically 0.6 to 1.1 eV too narrow, and can close."], "caution": "The crystal's structure or ground state is in some doubt; see the notes after the results.", "values": {"trapping_energy_eV": 0.0}, "structure": {"cell": {"a": 10.882}, "sites": [["Ag", "4a", 0, 0, 0], ["In", "4c", 0.25, 0.25, 0.25], ["In", "16e", 0.6309, 0.6309, 0.6309], ["S", "16e", 0.3839, 0.3839, 0.3839], ["S", "16e", 0.8676, 0.8676, 0.8676]], "relaxed_in": "r²SCAN", "starting_structure": "a calculated one from the Materials Project"}, "ground_state": {"method": "r²SCAN", "program": "our DFT code", "energy_above_hull_meV_per_atom": 0, "magnetic_order": "none"}, "notes_on_the_results": {"notes": ["The supercell has 56 atoms, and its images lie 10.9 Å apart. In that cell, at one mean-value k-point, away from Γ, VASP relaxed two starting distortions with PBEsol, in which none bound the electron, and then the likeliest of them with r²SCAN. In r²SCAN, at that k-point, the undistorted cell's lowest empty orbital is 55% on In and 44% on S, counting only what lies within spheres about the atoms, which would miss much of it if it is s-like.", "No self-trapped electron was found. From the likeliest starting structure it spread too far to count as localised in both functionals, even when the forces that it exerts on the atoms were artificially increased. So the trapping energy is given as 0. A large polaron, wider than the cell, isn't ruled out.", "The remaining notes are on the crystal's structure and ground state.", "Learned potentials relaxed some other structures of this formula and put them higher, and DFT didn't calculate them, so one may still be lower."]}, "run_times": {"this_property": ["Our DFT code, r²SCAN single point (14 atoms, 3×3×3 k-mesh): 5 s on 4 vCPUs (AMD EPYC 9R45).", "Our DFT code, r²SCAN DFPT permittivity and Born charges with their ground state (14 atoms, 3×3×3 k-mesh): 5.4 min on 4 vCPUs (Intel Xeon).", "Our DFT code, r²SCAN DFPT Γ-point phonons with their ground state (14 atoms, 3×3×3 k-mesh): 10 min on 16 vCPUs (Intel Xeon)."]}}